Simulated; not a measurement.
{"formula": "Bi2VO5", "space_group": "Ama2", "property": "orbital make-up of the electronic states", "method": {"name": "r²SCAN+U (U = 1 eV on V), with Löwdin's projections of the states", "program": "our DFT code", "known_error": "In our tests on eleven compounds of Cr to Ni, VASP's U, which acts on other orbitals than our DFT code's, gave the d states 1 to 9 points more of the valence edge, in one made the lowest empty state another band's, and moved the d states' centre up by up to 0.4 eV and the anion's p down by up to 0.6 in the five where those were compared, while another choice of orbitals often changes a share by 10 to 60% of itself."}, "notes": ["Our DFT code projects the states on free atoms' orbitals, made orthogonal by Löwdin's method, and our own script averages over energy, so counts and shares are approximate.", "A shell's centre is the mean energy of the middle 80% of its filled states, over all its element's atoms, and its marks are the means around their 10% and 90% points. Its count includes its share of the bonds, so a formally empty shell has one too.", "What a shell has below the lowest energy that is counted, as in the 2s bands of N, O and F, is left out, so its count can be short.", "Energies are from the valence-band top, and states are counted down to −12 eV, or −17 for Bi 6s. A shell may have gaps between its marks, so its centre is a mean and needn't be a level. Weight in a distant band can pull a mark far out, and the centre too.", "The U lowers the filled states of the shell that it acts on and raises the empty ones, so these figures depend on its size.", "The shares of the highest filled and the lowest empty state are means over any states that are degenerate with them. Those within 0.3 eV can differ, since a flatter band nearby can outweigh that state.", "The rest of the states lies in shells that aren't named, such as most elements' outer s, or in no orbital, as between the atoms. Most metals' empty p shells aren't projected on, so their neighbours' counts and shares take in part of that weight.", "These states are calculated without spin–orbit coupling, which would split Bi 6p.", "The remaining notes are on the crystal's structure and ground state.", "r²SCAN+U can choose the wrong magnetic order, or give one to a crystal that really has none.", "A U can give moments to a compound with one d electron that really has none, as it does the metal SrVO₃, and VO₂, whose ions really pair.", "With a U, an order of the d orbitals can distort a crystal far more than it really does."], "caution": "The crystal's structure or ground state is in some doubt; see the notes after the results.", "values": {"filled_shells": {"Bi 6s": {"electrons_per_atom": 1.8, "centre_eV": -9.5, "lower_mark_eV": -11.6, "upper_mark_eV": -2.3}, "Bi 6p": {"electrons_per_atom": 1.3, "centre_eV": -5.04, "lower_mark_eV": -6.7, "upper_mark_eV": -2.7}, "V 3d": {"electrons_per_atom": 3.0, "centre_eV": -3.94, "lower_mark_eV": -6.0, "upper_mark_eV": -0.3}, "O 2p": {"electrons_per_atom": 4.9, "centre_eV": -4.1, "lower_mark_eV": -6.5, "upper_mark_eV": -2.1}}, "shares_within_0.3_eV_of_the_valence_band_top_percent": {"V 3d": 58, "O 2p": 32, "Bi 6p": 4, "Bi 6s": 3, "the rest": 4}, "shares_within_0.3_eV_of_the_conduction_band_bottom_percent": {"V 3d": 69, "O 2p": 17, "Bi 6p": 9, "Bi 6s": 1, "the rest": 5}, "shares_of_the_highest_filled_state_percent": {"V 3d": 52, "O 2p": 37, "Bi 6s": 5, "Bi 6p": 4, "the rest": 2}, "shares_of_the_lowest_empty_state_percent": {"V 3d": 75, "Bi 6p": 11, "O 2p": 10, "the rest": 4}, "other_spins_edge_below_the_valence_band_top_eV": 1.0, "other_spins_edge_above_the_conduction_band_bottom_eV": 0.37, "top_and_bottom_have_opposite_spins": false}, "structure": {"cell": {"a": 5.407, "b": 15.204, "c": 16.37}, "sites": [["Bi", "4b", 0.25, 0.0754, 0], ["Bi", "4b", 0.25, 0.0792, 0.3237], ["Bi", "4b", 0.25, 0.1043, 0.6643], ["Bi", "4b", 0.25, 0.412, 0.6656], ["Bi", "4b", 0.25, 0.4143, 0.3231], ["Bi", "4b", 0.25, 0.4181, 0.9978], ["V", "4b", 0.25, 0.2494, 0.4999], ["V", "4b", 0.25, 0.2525, 0.8414], ["V", "4b", 0.25, 0.2641, 0.1622], ["O", "4a", 0, 0, 0.0823], ["O", "4a", 0, 0, 0.2404], ["O", "4a", 0, 0, 0.4023], ["O", "4a", 0, 0, 0.5685], ["O", "4a", 0, 0, 0.7539], ["O", "4a", 0, 0, 0.9208], ["O", "4b", 0.25, 0.1542, 0.1646], ["O", "4b", 0.25, 0.3552, 0.5173], ["O", "4b", 0.25, 0.3567, 0.7985], ["O", "8c", 0.0032, 0.1979, 0.577], ["O", "8c", 0.0026, 0.2452, 0.4102], ["O", "8c", 0.0073, 0.3059, 0.2413]], "relaxed_in": "r²SCAN+U (U = 1 eV on V)", "starting_structure": "a calculated one from the Materials Project"}, "ground_state": {"method": "r²SCAN+U", "program": "our DFT code", "energy_above_hull_meV_per_atom": 112, "magnetic_order": "ferromagnetic", "kind_of_order_is_decided_in_this_method": false}, "notes_on_the_results": {"notes": ["The remaining notes are on the crystal's structure and ground state.", "The crystal's relaxation began in space group Cmcm with 48 atoms in the primitive cell, and didn't keep that symmetry.", "The magnetic order is undecided, since an order that lay near or below parallel spins in rougher runs has no final run on this structure.", "The electrons with a U may settle in several states, and this is the lowest that a search found in this cell.", "The ground state's band edges weren't searched for again with spin–orbit coupling, so its gap with that may be too wide."]}, "run_times": {"this_property": ["Our DFT code, r²SCAN+U single point with density of states (48 atoms, 54 k-points, 250-point k-mesh for the density of states, spin-polarised): 12 min on 16 vCPUs (AMD EPYC)."]}}